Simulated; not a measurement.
{"formula": "ErYNCl3", "space_group": "C2/m", "property": "refractive index and optical absorption", "method": {"name": "r²SCAN+rVV10 by independent particles, moved to HSE06's gap, without excitons, local fields, phonons or spin–orbit coupling", "program": "our DFT code", "known_error": "We have no test with 4f electrons held in the core, and in our tests on 54 other crystals with direct gaps over 1.2 eV, it missed the refractive index measured below the gap by 3% on average."}, "notes": ["The 4f electrons of Er are held in the core, so every transition from or to them is missing, and the real crystal can absorb light below these onsets.", "The onsets share the error of HSE06's gap. In our tests on six semiconductors with 4f electrons in the core, HSE06's gap was narrower than the measured one, mostly an edge of absorption, by 0.35 eV on average and by up to 0.6.", "Coordinates of k are in the reciprocal axes of the conventional cell.", "The remaining notes are on the crystal's structure and ground state.", "Er is calculated as trivalent, with its 4f electrons held in the core, so their moment and levels are left out. Its PAW file is pslibrary's, regenerated with an added f projector that was set by agreement with VASP.", "The gap in r²SCAN+rVV10 is usually too narrow, but the 4f levels that are left out, above all Pr's and Tb's, can really lie inside a wide gap, and make the real one narrower still."], "values": {"refractive_index_at_long_wavelengths": 1.99, "electronic_permittivity": 3.95, "refractive_index_at_589_nm": 2.04, "refractive_index_at_589_nm_by_polarisation": {"at 24° from a": 2.0, "along b": 2.05, "at 53° from c": 2.06}, "birefringence_at_long_wavelengths": 0.057, "birefringence_at_589_nm": 0.065, "abbe_number": 28, "onset_of_direct_absorption_at_1_per_μm_eV": 3.93, "onset_above_band_gap_eV": 0.79, "onset_of_direct_absorption_at_10_per_μm_eV": 4.68, "direct_absorption_at_589_nm_per_μm": 0, "efficiency_of_an_ideal_solar_cell_0.5_μm_thick_by_direct_absorption_percent": 0.1}, "structure": {"cell": {"a": 15.371, "b": 3.789, "c": 10.31, "beta": 119.11}, "sites": [["Er", "4i", 0.0886, 0, 0.4524], ["Y", "4i", 0.3641, 0, 0.2064], ["N", "4i", 0.0751, 0, 0.6561], ["Cl", "4i", 0.1609, 0, 0.0165], ["Cl", "4i", 0.2735, 0, 0.3875], ["Cl", "4i", 0.445, 0, 0.7544]], "relaxed_in": "r²SCAN+rVV10", "starting_structure": "a calculated one from the Open Quantum Materials Database"}, "ground_state": {"method": "r²SCAN+rVV10", "program": "our DFT code", "energy_above_hull_meV_per_atom": 0, "magnetic_order_without_4f_moments": "none"}, "notes_on_the_results": {"notes": ["Every transition is moved up by 0.80 eV, which makes the least direct gap 3.84 eV, as in HSE06. The band gap in HSE06 is 3.14 eV, and without phonons nothing is absorbed between the two.", "The transition across r²SCAN+rVV10's least direct gap, at the zone-boundary point k = (1, 0, 0), is forbidden or nearly so: its Kane energy 2|p|²/m is under 0.01 eV. The first transition at that point whose mean Kane energy is 1 eV or more lies 0.67 eV higher.", "Some polarisation reaches 1 per μm at 3.87 eV, and at 4.11 eV all of them do, a spread of 0.25 eV. The first polarisation lies at 7° from a and the last at 47° from c, 65° apart.", "Up to 11 eV, the mean ε₂, smoothed by 0.1 eV, has peaks of 1.3 at 4.8 eV, 4.0 at 6.6 eV and 6.1 at 9.6 eV.", "Sunlight (AM1.5G) offers 1.2 mA/cm² above the band gap of 3.14 eV, of which a film 500 nm thick on a mirror, with no reflection at its front, absorbs 0.0 by direct transitions. With only the radiative loss of a perfect absorber with that gap, a film's efficiency would be 0.1%. With so indirect a gap a real film also absorbs with a phonon's help, as silicon does, and could be far more efficient."]}, "run_times": {"this_property": ["Our DFT code, HSE06 single point with band energies (12 atoms, 48 k-points, bands at 4 k-points): 41 min on 16 vCPUs (Intel Xeon).", "Our DFT code, r²SCAN+rVV10 single point with independent-particle optics (12 atoms, 81 k-points, 118 bands, k·p interpolation between the k-points): 2.2 min on 4 vCPUs (Intel Xeon).", "Our DFT code, r²SCAN+rVV10 single point with independent-particle optics (12 atoms, 81 k-points, 1 k-point for the optics, 43 empty bands): 61 s on 4 vCPUs (Intel Xeon).", "Together these used 11 vCPU-hours."]}}